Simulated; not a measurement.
{"material": "amorphous Si₀.₆Al₀.₄O₁.₈ on monolayer MoSe₂", "family": "amorphous insulators on monolayer channels", "design": {"channel": "MoSe2", "host": "Si", "guest": "Al", "share": 0.4, "nitrogen": 0}, "what": "one cell of amorphous Si₀.₆Al₀.₄O₁.₈", "formula": "Al16O72Si24", "method": "Quenched from the melt with the learned potential PET-MAD, which also gave the vibrations, and relaxed with its cell in r²SCAN (our DFT code). The gap with vibrations is from one snapshot, so its difference from the gap at rest is noisy. A gap is at Γ. It passes over one filled level for every 20 anions, and up to as many empty ones that are spread over fewer than ten atoms. The optical permittivity is from r²SCAN in VASP.", "check_against_measurements": {"summary": "This method failed its check, against 20 barriers for holes by photoemission on MoS₂ and WS₂ of one or more layers. A change of insulator was 1.31 eV off (root mean square), where 0.5 was allowed and predicting no change gives 1.28. The values were 1.0 eV off, and the worst, one each of TiO₂ and ZnO, 2.5 eV. Three changes of channel on silica were 0.95 eV off, against 0.57. Six conduction edges by internal photoemission were from 0.4 eV too low to 1.4 eV too high. These figures are from before hydrogen was tethered to the anions in the melt. The channel's gap, which the barrier for electrons subtracts, is unchecked, as are the density, the permittivity and the bonds.", "properties": {}}, "caveats": ["By our own rule, a cell is partly crystallised if its cations' strongest Bragg peak is over half a perfect crystal's. Glassy ones have 0.15 to 0.4 of it, and some lie between.", "The hybrid's gaps of these glasses can miss those of real films by about 2 eV either way. Silica's is 9.9 eV against a measured 8.9 (Afanas'ev and Stesmans, 2000)."], "quench_ps": 13.8, "partly_crystallised": false, "density_g_cm3": 2.305, "optical_permittivity_zz": 2.22, "gap_ev": {"r2scan": 4.303, "hse06": 5.413, "dielectric_dependent_pbe0": 8.225, "dielectric_dependent_pbe0_with_vibrations": 8.105}, "cations": {"Al": {"anions_around": 4.062, "median_bond_angstrom": 1.756}, "Si": {"anions_around": 4.0, "median_bond_angstrom": 1.62}}, "largest_force_left_ev_angstrom": 0.025, "structure_from_learned_potential": {"lattice_angstrom": [[11.758, 0.0, 0.0], [0.0, 11.758, 0.0], [0.0, 0.0, 11.758]], "sites_fractional": [["O", 0.7604, 0.2823, 0.3193], ["Al", 0.2927, 0.5798, 0.9938], ["Al", 0.6971, 0.7495, 0.0167], ["Al", 0.066, 0.4855, 0.0468], ["Si", 0.5558, 0.9227, 0.011], ["O", 0.2011, 0.1623, 0.132], ["O", 0.3192, 0.1589, 0.3468], ["O", 0.5846, 0.0439, 0.9655], ["Si", 0.8278, 0.8047, 0.6665], ["O", 0.2144, 0.5858, 0.3357], ["O", 0.2732, 0.8604, 0.6325], ["Si", 0.1526, 0.3599, 0.6772], ["Al", 0.519, 0.5849, 0.1406], ["O", 0.2047, 0.5291, 0.0977], ["O", 0.3988, 0.0618, 0.1428], ["O", 0.3162, 0.8759, 0.2389], ["O", 0.5315, 0.8441, 0.3027], ["O", 0.4328, 0.6329, 0.9952], ["O", 0.839, 0.4833, 0.3436], ["Al", 0.6639, 0.1619, 0.0077], ["Si", 0.4041, 0.856, 0.3457], ["Si", 0.5914, 0.6853, 0.6752], ["Al", 0.9807, 0.7514, 0.4527], ["Al", 0.6469, 0.8092, 0.2296], ["O", 0.8297, 0.9393, 0.6254], ["O", 0.197, 0.0086, 0.4739], ["Si", 0.932, 0.2313, 0.59], ["O", 0.2162, 0.9343, 0.051], ["O", 0.4039, 0.2984, 0.1427], ["Al", 0.7227, 0.1664, 0.2452], ["O", 0.0551, 0.9269, 0.6255], ["Si", 0.3956, 0.846, 0.6964], ["O", 0.7373, 0.21, 0.8824], ["O", 0.7021, 0.7664, 0.6974], ["O", 0.7944, 0.1194, 0.107], ["O", 0.7507, 0.6243, 0.9544], ["Si", 0.8704, 0.6428, 0.0166], ["O", 0.9533, 0.1101, 0.5217], ["Si", 0.9275, 0.0818, 0.1317], ["O", 0.2199, 0.5715, 0.8735], ["Si", 0.3356, 0.9447, 0.1224], ["O", 0.0706, 0.8988, 0.8817], ["Si", 0.8354, 0.9443, 0.3206], ["Si", 0.5293, 0.3206, 0.0972], ["O", 0.8587, 0.7915, 0.0076], ["O", 0.3614, 0.1322, 0.5681], ["O", 0.8486, 0.1886, 0.6922], ["O", 0.5325, 0.1948, 0.749], ["Si", 0.7886, 0.3737, 0.415], ["Si", 0.1111, 0.2594, 0.1525], ["O", 0.9083, 0.8098, 0.7828], ["O", 0.1292, 0.7081, 0.7262], ["O", 0.4035, 0.9633, 0.4311], ["O", 0.1882, 0.3141, 0.8022], ["O", 0.6148, 0.2157, 0.1491], ["Si", 0.8543, 0.1562, 0.8269], ["O", 0.251, 0.3651, 0.5849], ["O", 0.3973, 0.5223, 0.443], ["O", 0.6744, 0.3942, 0.7279], ["O", 0.3773, 0.7809, 0.8223], ["O", 0.0506, 0.2747, 0.6375], ["O", 0.6809, 0.4017, 0.4943], ["O", 0.8476, 0.0216, 0.8585], ["O", 0.9878, 0.1983, 0.1707], ["O", 0.6253, 0.6882, 0.1405], ["O", 0.8491, 0.6188, 0.152], ["O", 0.3603, 0.7424, 0.4076], ["Al", 0.1653, 0.4885, 0.2456], ["Si", 0.1765, 0.8915, 0.5403], ["Si", 0.3216, 0.0745, 0.4518], ["O", 0.3084, 0.5779, 0.6655], ["O", 0.1025, 0.4889, 0.6995], ["O", 0.9824, 0.5803, 0.9729], ["O", 0.8991, 0.7327, 0.5756], ["O", 0.9289, 0.9854, 0.2285], ["O", 0.5471, 0.6345, 0.7979], ["Al", 0.0561, 0.8257, 0.7497], ["Si", 0.478, 0.7124, 0.8846], ["Si", 0.9384, 0.9807, 0.5539], ["Si", 0.1251, 0.9961, 0.9712], ["O", 0.0188, 0.5006, 0.1964], ["O", 0.0927, 0.3354, 0.0291], ["O", 0.629, 0.5816, 0.5985], ["O", 0.9939, 0.011, 0.0299], ["O", 0.5816, 0.8038, 0.9265], ["O", 0.1646, 0.1067, 0.9084], ["O", 0.8844, 0.3231, 0.5018], ["O", 0.4904, 0.7692, 0.6306], ["O", 0.4304, 0.8786, 0.0433], ["O", 0.1591, 0.3423, 0.2486], ["Al", 0.4446, 0.108, 0.6827], ["Al", 0.359, 0.4668, 0.5744], ["Al", 0.1048, 0.2424, 0.896], ["Si", 0.3478, 0.613, 0.3573], ["O", 0.7761, 0.8251, 0.2958], ["O", 0.5658, 0.4497, 0.1186], ["O", 0.1214, 0.7895, 0.4724], ["O", 0.9607, 0.2183, 0.8828], ["O", 0.6614, 0.887, 0.0964], ["O", 0.9636, 0.6658, 0.3391], ["Al", 0.9136, 0.9024, 0.9142], ["Al", 0.3333, 0.1807, 0.2018], ["O", 0.5657, 0.2879, 0.9646], ["O", 0.4437, 0.9688, 0.726], ["Al", 0.6181, 0.2894, 0.8146], ["Si", 0.1928, 0.5875, 0.7362], ["Si", 0.6161, 0.4414, 0.6115], ["Si", 0.9122, 0.5669, 0.2635], ["O", 0.7445, 0.0457, 0.3308], ["O", 0.4858, 0.408, 0.6194], ["O", 0.9246, 0.9097, 0.4312], ["O", 0.4103, 0.6084, 0.2322]]}, "structure_after_r2scan": {"lattice_angstrom": [[11.891, -0.114, -0.027], [-0.114, 11.715, 0.307], [-0.027, 0.307, 11.684]], "sites_fractional": [["O", 0.7466, 0.291, 0.3168], ["Al", 0.2935, 0.5702, 0.9997], ["Al", 0.6962, 0.7444, 0.027], ["Al", 0.0605, 0.4876, 0.0541], ["Si", 0.5561, 0.916, 0.013], ["O", 0.196, 0.1689, 0.1277], ["O", 0.3302, 0.1564, 0.3308], ["O", 0.5857, 0.04, 0.9662], ["Si", 0.8318, 0.8044, 0.6645], ["O", 0.2158, 0.5705, 0.3442], ["O", 0.2796, 0.8642, 0.6308], ["Si", 0.1482, 0.3698, 0.6811], ["Al", 0.5182, 0.5751, 0.1448], ["O", 0.201, 0.522, 0.1037], ["O", 0.3909, 0.0621, 0.1234], ["O", 0.3085, 0.8741, 0.2341], ["O", 0.5223, 0.8483, 0.2918], ["O", 0.4341, 0.6238, 0.9969], ["O", 0.8343, 0.4907, 0.3462], ["Al", 0.6636, 0.1592, 0.0059], ["Si", 0.3978, 0.8509, 0.3396], ["Si", 0.5932, 0.6888, 0.6733], ["Al", 0.9874, 0.7579, 0.4542], ["Al", 0.6412, 0.8018, 0.2386], ["O", 0.8357, 0.941, 0.6214], ["O", 0.2034, 0.0228, 0.4779], ["Si", 0.9328, 0.2355, 0.5879], ["O", 0.2142, 0.9307, 0.0419], ["O", 0.4045, 0.2982, 0.1234], ["Al", 0.726, 0.1725, 0.2429], ["O", 0.0598, 0.9291, 0.6244], ["Si", 0.401, 0.8472, 0.6938], ["O", 0.7372, 0.2093, 0.8795], ["O", 0.706, 0.7666, 0.6941], ["O", 0.7935, 0.122, 0.1041], ["O", 0.7477, 0.6222, 0.9651], ["Si", 0.8696, 0.6458, 0.0187], ["O", 0.9618, 0.1171, 0.5236], ["Si", 0.9217, 0.072, 0.1284], ["O", 0.2216, 0.5679, 0.8781], ["Si", 0.3326, 0.9411, 0.1128], ["O", 0.0661, 0.9027, 0.8788], ["Si", 0.8293, 0.9409, 0.325], ["Si", 0.5326, 0.3185, 0.0876], ["O", 0.856, 0.7924, 0.005], ["O", 0.3884, 0.1328, 0.5495], ["O", 0.85, 0.1897, 0.6908], ["O", 0.5471, 0.193, 0.7393], ["Si", 0.7791, 0.3772, 0.4136], ["Si", 0.1019, 0.2542, 0.1606], ["O", 0.91, 0.8077, 0.7825], ["O", 0.1373, 0.7149, 0.7323], ["O", 0.3954, 0.9535, 0.4261], ["O", 0.1744, 0.3285, 0.812], ["O", 0.6142, 0.2119, 0.145], ["Si", 0.8518, 0.1567, 0.8271], ["O", 0.2537, 0.3672, 0.5986], ["O", 0.4024, 0.5153, 0.4507], ["O", 0.6848, 0.4009, 0.7247], ["O", 0.3828, 0.777, 0.8211], ["O", 0.0461, 0.2895, 0.6347], ["O", 0.6741, 0.4075, 0.4924], ["O", 0.843, 0.0203, 0.8569], ["O", 0.9858, 0.1795, 0.182], ["O", 0.6237, 0.6796, 0.1536], ["O", 0.8535, 0.6298, 0.1571], ["O", 0.3613, 0.731, 0.4014], ["Al", 0.1602, 0.4799, 0.2536], ["Si", 0.1811, 0.8999, 0.5416], ["Si", 0.3313, 0.0745, 0.4426], ["O", 0.3131, 0.5822, 0.671], ["O", 0.1051, 0.5013, 0.6923], ["O", 0.9792, 0.584, 0.9765], ["O", 0.9044, 0.7357, 0.5768], ["O", 0.9116, 0.9626, 0.2163], ["O", 0.551, 0.6343, 0.7989], ["Al", 0.0567, 0.8252, 0.7522], ["Si", 0.4816, 0.707, 0.885], ["Si", 0.945, 0.9849, 0.5509], ["Si", 0.1204, 0.9971, 0.9676], ["O", 0.0169, 0.5054, 0.205], ["O", 0.0761, 0.3366, 0.0381], ["O", 0.6266, 0.5895, 0.5936], ["O", 0.9926, 0.0097, 0.0282], ["O", 0.5815, 0.7987, 0.9319], ["O", 0.1584, 0.113, 0.906], ["O", 0.8757, 0.322, 0.4967], ["O", 0.4941, 0.7743, 0.6278], ["O", 0.4297, 0.8733, 0.0441], ["O", 0.1433, 0.3335, 0.2593], ["Al", 0.4623, 0.1076, 0.6711], ["Al", 0.3628, 0.4687, 0.5882], ["Al", 0.0959, 0.247, 0.9055], ["Si", 0.3483, 0.601, 0.3589], ["O", 0.7601, 0.8234, 0.3202], ["O", 0.5705, 0.4455, 0.1157], ["O", 0.1263, 0.8012, 0.4712], ["O", 0.9551, 0.217, 0.888], ["O", 0.6615, 0.8795, 0.1002], ["O", 0.9688, 0.6706, 0.345], ["Al", 0.912, 0.902, 0.9094], ["Al", 0.3329, 0.1784, 0.184], ["O", 0.5694, 0.2892, 0.9563], ["O", 0.4513, 0.969, 0.7231], ["Al", 0.6232, 0.2912, 0.8084], ["Si", 0.1975, 0.5926, 0.7391], ["Si", 0.6175, 0.4482, 0.6114], ["Si", 0.9152, 0.5746, 0.2699], ["O", 0.754, 0.0521, 0.3332], ["O", 0.4895, 0.4129, 0.6362], ["O", 0.93, 0.9169, 0.429], ["O", 0.4067, 0.5927, 0.2318]]}, "run_times": ["r²SCAN and HSE06 on the channel in our DFT code, 2 runs (3 to 12 atoms): 10 to 58 s each on 16 vCPUs (AMD EPYC).", "melt, quench and vibrations of the glass with PET-MAD, 6 runs (112 atoms): 2,626 to 3,510 s each on 4 vCPUs (AMD EPYC).", "r²SCAN relaxation of the glass in our DFT code, 6 runs (112 atoms): 91 to 248 s each on 16 vCPUs (AMD EPYC, Intel Xeon).", "levels of the glass in our DFT code, once with HSE06 and twice with dielectric-dependent PBE0, 6 runs (112 atoms): 170 to 353 s each on 16 vCPUs (AMD EPYC, Intel Xeon).", "melt and quench of the film with PET-MAD, 16 runs (152 atoms): 1,633 to 2,027 s each on 4 vCPUs (AMD EPYC).", "relaxation of the sheet on the film with PET-MAD and D3, 16 runs (188 atoms): 135 to 854 s each on 4 vCPUs (AMD EPYC, Intel Xeon).", "r²SCAN+rVV10 relaxation of the stack in our DFT code, 16 runs (188 atoms): 65 to 359 s each on 16 vCPUs (AMD EPYC, Intel Xeon)."]}